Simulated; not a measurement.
{"material": "amorphous Ge₂₂Sb₁₈Te₄₅Se₁₅", "family": "selector and phase-change alloys", "design": {"base": "Te", "second": "Sb", "second_percent": 18, "third": "Ge", "third_percent": 22, "fourth": "Se", "fourth_percent": 15}, "nominal_atomic_percent": {"Ge": 22.0, "Sb": 18.0, "Se": 15.0, "Te": 45.0}, "method": "One cell of this glass, which learned potentials quenched from the melt and DFT then relaxed. One cell's values scatter about the glass's. The melts were cooled under a load, which was chosen to bring six trial glasses near their measured densities. So fast a quench leaves more disorder than a real glass has, and the composition may really crystallise or unmix. VASP then calculated the cells in r²SCAN+rVV10 at one k-point, without spin. A cell counts as relaxed if no force is over 0.15 eV/Å. A learned potential proposes how the ions follow a strain or a field, and directions in which it slides are pinned. That can leave one cell's modulus a fifth too high. The moduli are Voigt's averages, an upper bound. Neighbours are counted within 0.4 Å of the sum of their covalent radii but not across four-membered rings, and their means are over the atoms. The mean bond length averages each kind of bond's median. The formation energy is from the elements' crystals and molecules, whose runs had their own cutoff and k-meshes, with no correction. The electrons' responses are plain r²SCAN's. The spectrum is of independent electrons on a finer mesh, with the empty bands raised by HSE06's shift. Tauc's line is fitted where α is 100,000 to 400,000 per cm. The index is at 1550 nm, from that spectrum alone. The index leaves out the defects' absorption, below the Tauc gap or under 0.25 eV in r²SCAN. A nearly gapless cell's index can be a fifth from the others'.", "check_against_measurements": {"summary": "Against measurements on chalcogenide films and glasses, this method's mean error, and its root-mean-square error in a change, were: density 3% low and 4% (32 cases, and 1 with no value); Young's modulus 14% low and 20% (32 cases); index 7% high and 11% (18 cases); dielectric constant κ 4% high and 24% (8 cases, and 2 with no value); Tauc gap 22% low and 29% (27 cases). Over amorphous materials of all sorts, they were 1% high and 2% for 50 bond lengths, and 1% high and 13% for 53 coordination numbers. Between like materials the Tauc gap did no better than predicting no change. There were too few cases to judge dielectric constant κ. No formation energy or thermal conductivity was compared.", "properties": {"density": {"bar": "met", "least_change_taken_as_resolved": "10%"}, "Young's modulus": {"bar": "missed, with an error in a change of 20%, against a bar of 13% and 44% for predicting no change", "least_change_taken_as_resolved": "22%"}, "refractive index": {"bar": "missed, with an error in a change of 11%, against a bar of 3.5% and 22% for predicting no change", "least_change_taken_as_resolved": "13%"}, "mean bond length": {"bar": "missed, with an error in a change of 2.7% among films, against a bar of 2% and 22% for predicting no change", "least_change_taken_as_resolved": "4%"}, "mean coordination number": {"bar": "missed, with an error in a change of 13% (15% among films), against a bar of 10% and 69% for predicting no change", "least_change_taken_as_resolved": "17%"}}, "failed": {"Tauc gap, between like materials": "an error in a change of 29%, against a bar of 9% and 24% for predicting no change"}}, "atoms_in_the_cell": {"Ge": 22, "Sb": 18, "Se": 15, "Te": 45}, "density_g_per_cm3": 5.396, "youngs_modulus_gpa": 19.42, "mean_coordination": 2.72, "mean_bond_length_angstrom": 2.692, "formation_energy_ev_per_atom": -0.026, "static_dielectric_constant": 25.826, "refractive_index": 4.21, "tauc_gap_ev": 0.668, "bulk_modulus_gpa": 17.789, "shear_modulus_gpa": 7.367, "electronic_dielectric_constant": 14.416, "hse06_gap_between_levels_at_gamma_ev": 0.765, "failures": [], "structure_from_the_learned_potential": {"cubic_cell_side_angstrom": 14.761, "positions_angstrom": {"Ge": [[6.039, 6.419, 11.159], [9.242, 3.646, 0.361], [5.071, 10.478, 4.214], [4.457, 13.02, 9.95], [8.115, 10.367, 2.863], [0.597, 3.939, 11.644], [5.353, 13.217, 13.283], [3.899, 0.941, 2.202], [6.641, 13.081, 0.772], [10.162, 7.399, 1.506], [0.762, 3.186, 3.284], [9.087, 5.599, 13.558], [2.963, 3.76, 4.412], [6.565, 8.488, 9.884], [12.833, 5.331, 2.724], [12.465, 4.944, 13.362], [14.752, 12.894, 7.349], [4.224, 3.556, 13.254], [0.286, 13.85, 3.969], [14.132, 1.943, 10.801], [8.716, 13.761, 2.047], [1.845, 0.411, 12.724]], "Sb": [[2.264, 7.388, 3.271], [1.418, 9.244, 14.298], [11.31, 13.856, 6.95], [10.805, 7.901, 5.236], [12.8, 11.824, 11.225], [8.418, 4.941, 8.504], [8.023, 1.248, 6.897], [11.379, 1.39, 3.712], [14.008, 5.868, 6.621], [4.959, 7.029, 6.998], [11.504, 0.983, 13.312], [5.954, 1.809, 10.575], [13.365, 8.076, 10.117], [3.495, 13.375, 6.177], [9.819, 8.978, 10.964], [2.031, 2.84, 8.048], [9.397, 12.263, 13.481], [1.626, 11.964, 0.425]], "Se": [[2.407, 4.927, 6.424], [4.106, 5.509, 3.267], [6.928, 8.776, 4.085], [10.73, 6.013, 11.926], [8.363, 7.534, 14.72], [0.193, 0.166, 6.088], [6.602, 14.04, 11.397], [11.912, 2.732, 11.374], [5.178, 13.593, 2.545], [13.637, 3.377, 4.675], [3.706, 14.671, 14.187], [8.46, 12.396, 4.003], [7.203, 4.733, 12.39], [7.0, 10.708, 0.768], [14.466, 6.045, 12.326]], "Te": [[4.702, 1.898, 4.623], [7.497, 10.591, 11.067], [3.962, 11.365, 12.114], [10.943, 1.92, 6.576], [5.625, 4.77, 9.18], [12.497, 7.078, 0.477], [13.651, 10.951, 5.957], [3.803, 7.184, 12.264], [4.088, 8.694, 9.166], [7.654, 4.155, 5.965], [2.834, 0.461, 10.359], [14.697, 13.508, 13.406], [11.523, 10.303, 9.077], [8.699, 2.129, 9.551], [5.731, 11.765, 6.521], [0.335, 0.864, 2.054], [1.595, 2.771, 13.908], [5.196, 1.022, 8.001], [5.671, 2.255, 0.474], [0.332, 9.992, 11.268], [2.537, 4.717, 10.116], [13.299, 13.956, 9.224], [11.635, 3.037, 1.258], [11.359, 6.29, 7.594], [0.413, 8.097, 8.03], [10.594, 9.751, 2.457], [8.748, 1.571, 13.641], [3.605, 9.059, 1.468], [2.194, 11.836, 8.187], [11.015, 13.335, 0.832], [7.143, 4.27, 1.786], [4.086, 5.831, 14.626], [13.987, 3.06, 8.372], [2.218, 12.145, 3.873], [8.857, 13.238, 7.924], [9.661, 5.847, 3.584], [11.128, 10.03, 13.264], [3.255, 8.912, 5.53], [12.781, 12.523, 3.837], [7.678, 8.089, 7.565], [10.417, 13.852, 11.368], [14.256, 10.331, 1.269], [0.504, 5.024, 1.494], [8.559, 1.221, 3.348], [13.511, 7.665, 4.348]]}}, "structure_relaxed_by_dft": {"cubic_cell_side_angstrom": 14.885, "positions_angstrom": {"Ge": [[6.08, 6.625, 11.167], [9.247, 3.72, 0.24], [4.932, 10.439, 4.245], [4.55, 13.057, 10.032], [8.106, 10.409, 2.945], [0.594, 3.886, 11.638], [5.429, 13.372, 13.399], [4.02, 0.947, 2.156], [6.713, 13.127, 0.785], [10.233, 7.444, 1.394], [0.621, 3.162, 3.338], [9.107, 5.641, 13.528], [2.85, 3.705, 4.446], [6.854, 8.76, 10.136], [12.909, 5.454, 2.703], [12.546, 4.948, 13.44], [14.799, 13.08, 7.494], [4.112, 3.581, 13.292], [0.256, 13.938, 4.026], [14.284, 1.867, 10.751], [8.774, 13.832, 2.108], [1.943, 0.341, 12.858]], "Sb": [[2.221, 7.36, 3.424], [1.33, 9.209, 14.503], [11.071, 13.504, 7.062], [10.867, 7.942, 5.272], [12.99, 11.933, 11.32], [8.582, 4.937, 8.686], [8.077, 1.253, 6.921], [11.399, 1.265, 3.46], [14.208, 5.959, 6.556], [5.703, 7.565, 7.04], [11.615, 1.025, 13.505], [5.827, 1.748, 10.661], [13.496, 8.076, 10.128], [3.384, 13.538, 6.189], [10.003, 9.085, 11.397], [1.909, 2.852, 8.077], [9.716, 12.321, 13.83], [1.658, 11.973, 0.393]], "Se": [[2.481, 4.859, 6.504], [4.002, 5.441, 3.27], [6.94, 8.835, 4.235], [10.832, 5.989, 11.953], [8.513, 7.681, 14.623], [0.188, 0.18, 6.13], [6.655, 14.221, 11.447], [12.113, 2.702, 11.552], [5.407, 13.846, 2.637], [13.572, 3.383, 4.657], [3.768, 14.786, 14.375], [8.608, 12.442, 4.055], [7.175, 4.841, 12.345], [6.768, 10.737, 0.988], [14.561, 5.971, 12.353]], "Te": [[4.663, 1.881, 4.644], [7.659, 10.669, 11.675], [4.059, 11.485, 12.257], [11.077, 1.433, 6.404], [5.731, 5.161, 8.945], [12.631, 7.122, 0.412], [13.946, 11.0, 6.1], [3.787, 7.314, 12.25], [4.504, 9.133, 9.079], [7.993, 4.241, 6.055], [2.991, 0.431, 10.467], [0.002, 13.55, 13.493], [11.543, 10.329, 9.301], [8.737, 2.138, 9.553], [5.71, 12.092, 6.268], [0.27, 0.828, 2.091], [1.487, 2.7, 13.981], [5.178, 1.116, 8.029], [5.716, 2.42, 0.424], [0.289, 10.004, 11.387], [2.674, 4.593, 10.227], [13.087, 14.125, 9.195], [11.686, 3.21, 1.129], [11.573, 6.293, 7.536], [0.5, 8.091, 8.122], [10.57, 9.81, 2.394], [8.819, 1.595, 13.667], [3.502, 9.054, 1.589], [2.138, 12.028, 8.362], [11.184, 13.604, 1.058], [7.168, 4.425, 1.696], [3.961, 5.898, 14.586], [14.003, 3.26, 8.455], [2.208, 12.229, 3.917], [8.641, 13.433, 8.286], [9.727, 5.919, 3.519], [11.584, 10.227, 13.512], [3.22, 8.828, 5.678], [12.895, 12.536, 4.041], [8.356, 8.483, 8.036], [10.471, 13.907, 11.646], [14.358, 10.469, 1.322], [0.446, 5.029, 1.513], [8.552, 1.253, 3.214], [13.556, 7.832, 4.35]]}}, "run_times": ["melt and quench on a learned NEP in LAMMPS, and an anneal on PET-MAD-S 1.6, 6 runs (100 atoms): 1,280 to 2,227 s each on 4 vCPUs (AMD EPYC).", "r²SCAN+rVV10 relaxation in VASP, 6 runs (100 atoms): 557 to 1,733 s each on 16 vCPUs (AMD EPYC, Intel Xeon).", "r²SCAN response to a field in VASP, with no result: 8,924 s on 16 vCPUs (AMD EPYC).", "r²SCAN+rVV10 elastic constants in VASP, 6 runs (100 atoms): 890 to 1,281 s each on 16 vCPUs (AMD EPYC, Intel Xeon).", "HSE06 levels in VASP, 4 runs (100 atoms): 193 to 307 s each on 16 vCPUs (AMD EPYC).", "r²SCAN optical spectrum in VASP, 4 runs (100 atoms): 513 to 798 s each on 16 vCPUs (AMD EPYC, Intel Xeon).", "r²SCAN response to a field in VASP, 3 runs (100 atoms): 2,043 to 5,629 s each on 16 vCPUs (AMD EPYC, Intel Xeon).", "r²SCAN+rVV10 force constants in VASP, 3 runs (100 atoms): 507 to 828 s each on 16 vCPUs (AMD EPYC, Intel Xeon)."]}